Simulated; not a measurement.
{"formula": "Rb2NaZn2F7", "space_group": "I4/mmm", "property": "electric field gradients and quadrupole couplings", "method": {"name": "r²SCAN", "program": "dft", "known_error": "In our tests on 74 crystals, 83 quadrupole couplings of various elements lay typically 10% from the measured ones, and within 25% four times in five, though small ones can be far off."}, "notes": ["The gradients are for atoms at rest. Vzz is the tensor's principal value of largest size. A coupling is the size of eQVzz/h, for the isotope's tabulated quadrupole moment Q (Stone, IAEA, INDC(NDS)-0833, 2021). A site's number counts its element's sites in the structure's order.", "The remaining notes are on the crystal's structure and ground state.", "The gap of a halide in r²SCAN is typically 25 to 35% too narrow, by our tests."], "structure": {"cell": {"a": 4.065, "c": 21.558}, "sites": [["Rb", "4e", 0, 0, 0.1828], ["Na", "2a", 0, 0, 0], ["Zn", "4e", 0, 0, 0.4084], ["F", "2b", 0, 0, 0.5], ["F", "4e", 0, 0, 0.3148], ["F", "8g", 0, 0.5, 0.0878]], "relaxed_in": "r²SCAN", "starting_structure": "a calculated one from the Alexandria database"}, "values": {"sites": {"Rb": {"Vzz_1e21_V_per_m2": -0.025, "asymmetry": 0.0, "isotope": "87Rb", "quadrupole_coupling_size_MHz": 0.082, "highest_NQR_line_MHz": 0.041}, "Na": {"Vzz_1e21_V_per_m2": 0.068, "asymmetry": 0.0, "Vzz_axis": "along c", "isotope": "23Na", "quadrupole_coupling_size_MHz": 0.172, "highest_NQR_line_MHz": 0.086}, "Zn": {"Vzz_1e21_V_per_m2": -1.94, "asymmetry": 0.0, "isotope": "67Zn", "quadrupole_coupling_size_MHz": 5.73, "highest_NQR_line_MHz": 1.72}, "F1": {"Vzz_1e21_V_per_m2": 9.12, "asymmetry": 0.0}, "F2": {"Vzz_1e21_V_per_m2": 5.56, "asymmetry": 0.0}, "F3": {"Vzz_1e21_V_per_m2": 8.37, "asymmetry": 0.05}}}, "ground_state": {"method": "r²SCAN", "program": "dft", "energy_above_hull_meV_per_atom": 51, "magnetic_order": "none"}, "run_times": {"this_property": ["r²SCAN single point with electric field gradients (12 atoms, 243 k-points): 15 s on 4 vCPUs (Intel Xeon)."]}}